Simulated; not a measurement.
{"formula": "BaFe2(PO4)2", "space_group": "P3_121", "property": "Bader charges", "method": {"name": "r²SCAN+U (U = 2.5 eV on Fe), with Bader's analysis of the density", "program": "our DFT code", "known_error": "In our tests on over 100 crystals, our DFT code's and VASP's mean charges of an element differed by 0.01 e in the median, and by about 0.3 e at most, in perchlorates, where our DFT code's match a calculation with all the electrons."}, "notes": ["A Bader charge is not an oxidation state: in a salt it's usually smaller, and in an alloy it also counts how the atoms share the space.", "Our own script averages the atoms' charges, and gives any maximum of the density on a bond between two like atoms of a non-metal or metalloid to those atoms.", "The remaining notes are on the crystal's structure and ground state.", "In our tests on oxides, the gap in r²SCAN with a U missed measured ones by 0.5 eV on average, and was about as often too wide as too narrow.", "r²SCAN+U can choose the wrong magnetic order, or give one to a crystal that really has none."], "caution": "The crystal's structure or ground state is in some doubt; see the notes after the results.", "structure": {"cell": {"a": 5.268, "c": 24.783}, "sites": [["Ba", "3a", 0.0203, 0, "1/3"], ["Fe", "6c", 0.2827, 0.6616, 0.7764], ["P", "6c", 0.328, 0.6803, 0.9114], ["O", "6c", 0.0202, 0.6289, 0.9232], ["O", "6c", 0.0194, 0.571, 0.2692], ["O", "6c", 0.0655, 0.6255, 0.6048], ["O", "6c", 0.2867, 0.6125, 0.5178]], "relaxed_in": "r²SCAN+U (U = 2.5 eV on Fe)", "starting_structure": "a calculated one from the Open Quantum Materials Database"}, "values": {"mean_charges_e": {"Ba": 1.72, "Fe": 1.5, "P": 3.87, "O": -1.56}, "mean_basin_volumes_Å3": {"Ba": 25.6, "Fe": 12.3, "P": 2.8, "O": 16.8}}, "ground_state": {"method": "r²SCAN+U", "program": "our DFT code", "energy_above_hull_meV_per_atom": 30, "magnetic_order": "antiferromagnetic", "kind_of_order_is_decided_in_this_method": false}, "notes_on_the_results": {"notes": ["The basins leave out 4% of the cell, where the density is under 0.001 electrons per bohr³.", "The remaining notes are on the crystal's structure and ground state.", "The crystal lies 30 meV per atom above another structure of this formula, one from the Materials Project in space group R-3.", "The magnetic order is undecided, since the lowest states are too close to rank with confidence.", "The gap depends on the order: in r²SCAN+U and on the same k-points, another state, with a net moment of 2.7 μB per formula unit, has a gap that is 0.08 eV narrower."]}, "run_times": {"this_property": ["Our DFT code, r²SCAN+U single point with Bader charges (39 atoms, 98 k-points, spin-polarised): 11 min on 16 vCPUs (Intel Xeon)."]}}